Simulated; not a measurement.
{"formula": "Ta2Ir2GaSb", "space_group": "I-42d", "property": "piezoelectric response", "method": {"name": "r²SCAN, from the Berry phases and stresses of strained cells, the Born charges and the vibrations at Γ, at 0 K", "program": "dft", "known_error": "In our tests of r²SCAN on three crystals like wurtzite, d₃₃ was 2 to 20% from the measured one, and a soft crystal's coefficients, or those whose electrons' and atoms' parts largely cancel, can be much further off."}, "notes": ["The coefficients are the independent ones of one domain, in Voigt's notation, with x along a and y in the plane of a and b. e is for a held strain, and d for a free crystal. Both change sign in the inverted crystal.", "The values leave out spin–orbit coupling.", "The remaining notes are on the crystal's structure and ground state.", "In an intermetallic compound, boride, carbide or silicide of a transition metal, the gap in r²SCAN can be too wide as well as too narrow."], "values": {"largest_longitudinal_e_C_per_m2": 0.45, "largest_longitudinal_d_pC_per_N": 2.4, "largest_shear_d_pC_per_N": 4.2, "size_of_hydrostatic_d_pC_per_N": 0.0, "largest_longitudinal_g_mV_m_per_N": 10.6, "largest_thickness_coupling_k2_percent": 0.3, "largest_shear_thickness_coupling_k2_percent": 0.7, "largest_clamped_film_e31f_C_per_m2": 0.44, "largest_harvesting_figure_GPa": 0.86, "e_C_per_m2": {"e14": 0.38, "e36": 0.41}, "d_pC_per_N": {"d14": 4.0, "d36": 4.2}, "elastic_constants_GPa": {"C11": 293, "C12": 158, "C13": 158, "C33": 290, "C44": 94.6, "C66": 96.2}}, "structure": {"cell": {"a": 6.103, "c": 12.18}, "sites": [["Ta", "8c", 0, 0, 0.2446], ["Ir", "8d", 0.247, 0.25, 0.125], ["Ga", "4a", 0, 0, 0], ["Sb", "4b", 0, 0, 0.5]], "relaxed_in": "r²SCAN", "starting_structure": "a calculated one from the Open Quantum Materials Database"}, "ground_state": {"method": "r²SCAN", "program": "dft", "energy_above_hull_meV_per_atom": 0, "magnetic_order": "none"}, "notes_on_the_results": {"notes": ["The longitudinal e is largest in size along (x, y, z) = (0.58, 0.58, 0.58), at +0.45 C/m². Of that, +0.47 comes from the electrons with the atoms held, and −0.02 from the atoms' shifts.", "A plate's most nearly longitudinal thickness vibration has a coupling k² of up to 0.3%, with the plate's normal along (x, y, z) = (0.58, 0.58, 0.58). Along it, the static permittivity with the cell held is 24.9, and the stiffness against stretching is 329 GPa. A shear thickness vibration's k² is up to 0.7%, with the normal along (x, y, z) = (0.70, 0.00, 0.71). Its motion is along (x, y, z) = (0.00, 1.00, 0.00), with an e of 0.39 C/m² in size and a stiffness at zero field of 95.4 GPa. The static permittivity along that normal is 24.9.", "In a film that its substrate holds in the plane, the transverse coefficient e₃₁,f, which is the charge on its faces for a stretch in the plane, is up to 0.44 C/m² in size, with the film's normal along (x, y, z) = (0.51, 0.51, 0.69). With that normal, e₃₁,f is −0.44 C/m² for a stretch along (x, y, z) = (0.71, −0.71, 0.00), against −0.33 for one across that. Of the −0.44, −0.45 comes from the electrons with the atoms held, and +0.01 from the atoms' shifts. The harvesting figure e₃₁,f²/ε is up to 0.86 GPa, with the normal along (x, y, z) = (0.51, 0.51, 0.69), where the film's relative permittivity is 25.0.", "In size, the largest longitudinal d is 2.4 pC/N, along (x, y, z) = (0.58, 0.58, 0.58). The largest voltage coefficient g of a plate with electrodes on its faces, which is d over the free crystal's permittivity, both along its normal, is 10.6 mV m/N, along (x, y, z) = (0.58, 0.58, 0.58). The largest shear coefficient of any cut is 4.2 pC/N in size, with the field along c, and the shear in the plane normal to the field. The crystal isn't polar, so an equal pressure on all sides gives no polarisation."]}, "run_times": {"this_property": ["r²SCAN DFPT Γ-point phonons, permittivity and Born charges with their ground state (12 atoms, 5×5×5 k-mesh, further k-points of its own for the field's response): 98 s on 16 vCPUs (Intel Xeon).", "r²SCAN single point with Berry-phase polarisation (12 atoms, 8×8×8 k-mesh): 68 s on 4 vCPUs (Intel Xeon).", "r²SCAN single point with Berry-phase polarisation, 4 runs (12 atoms, 8×8×8 k-mesh): 24 to 46 s each on 16 vCPUs (Intel Xeon), summing to 2.4 min.", "Together these used 69 vCPU-minutes."]}}